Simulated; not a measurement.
{"formula": "SrGaGeH", "space_group": "P3m1", "property": "effective masses", "method": {"name": "r²SCAN without spin–orbit coupling or phonons, as the bare bands' conductivity masses, averaged over each edge's carriers at 300 K", "program": "The DFT code and BoltzTraP2 26.3.1", "known_error": "In our tests against HSE06 with spin–orbit coupling, r²SCAN's mean masses were 8% off for the electrons of 12 semiconductors and 13% off for the holes of nine, which were mostly too light."}, "notes": ["A carrier's mass is the harmonic mean over directions.", "The distance to the next band is the least at one k-point, among the states within 0.1 eV of the edge."], "structure": {"cell": {"a": 4.212, "c": 4.993}, "sites": [["Sr", "1a", 0, 0, 0], ["Ga", "1b", "1/3", "2/3", 0.4447], ["Ge", "1c", "2/3", "1/3", 0.562], ["H", "1b", "1/3", "2/3", 0.0981]], "relaxed_in": "r²SCAN", "starting_structure": "a calculated one from the Materials Project"}, "values": {"electron_mass_mₑ": 0.27, "electron_masses_by_direction_mₑ": {"in the ab plane": 0.2, "along c": 0.9}, "electron_density_of_states_mass_mₑ": 1.1, "effective_density_of_conduction_states_at_300_K_per_cm3": 3.1e+19, "conduction_bottom_at": "M", "distance_to_the_next_conduction_band_eV": 0.96, "hole_mass_mₑ": 0.4, "hole_masses_by_direction_mₑ": {"in the ab plane": 0.32, "along c": 0.9}, "hole_density_of_states_mass_mₑ": 0.73, "effective_density_of_valence_states_at_300_K_per_cm3": 1.6e+19, "valence_top_at": "A", "distance_to_the_next_valence_band_eV": 0.0}, "ground_state": {"method": "r²SCAN", "program": "dft", "energy_above_hull_meV_per_atom": 0, "magnetic_order": "none"}, "notes_on_the_results": {"notes": ["The remaining notes are on the crystal's structure and ground state.", "At its size, the gap in r²SCAN is typically 20 to 40% too narrow, by our tests, and can be under half the real one."]}, "run_times": {"this_property": ["r²SCAN single point with band energies, 5 runs (4 atoms, 448 k-points): from 8 s (bands at 102 k-points) to 13 s (bands at 269 k-points) on 4 vCPUs (AMD EPYC), summing to 49 s.", "BoltzTraP2, band interpolation and Boltzmann transport (4 atoms, 4 bands, 584 irreducible k-points): 11 s on 4 vCPUs (AMD EPYC).", "Together these used 4.0 vCPU-minutes."]}}